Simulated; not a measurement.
{"formula": "CaCuHg2F8", "space_group": "P-1", "property": "a calculation that gave no result", "of": {"calculation": "magnetocrystalline anisotropy", "settings": {"functional": "r2SCAN", "self-consistent": false}}, "method": {"name": "magnetocrystalline anisotropy, for the crystal as relaxed in r²SCAN+U (U = 3 eV on Cu)", "program": "dft"}, "notes": ["The remaining notes are on the crystal's structure and ground state.", "In our tests on five chlorides and bromides, the gap in r²SCAN with a U was up to 1.5 eV too narrow. We have tested no fluoride, whose gap may be several eV too narrow.", "r²SCAN+U can choose the wrong magnetic order, or give one to a crystal that really has none."], "caution": "The crystal's structure or ground state is in some doubt; see the notes after the results.", "structure": {"cell": {"a": 3.88, "b": 5.453, "c": 7.747, "alpha": 84.33, "beta": 89.11, "gamma": 85.9}, "sites": [["Ca", "1a", 0, 0, 0], ["Cu", "1b", 0, 0, 0.5], ["Hg", "2i", 0.491, 0.4718, 0.2563], ["F", "2i", 0.032, 0.3132, 0.7725], ["F", "2i", 0.0441, 0.1657, 0.2754], ["F", "2i", 0.4041, 0.7718, 0.479], ["F", "2i", 0.4979, 0.7593, 0.9804]], "relaxed_in": "r²SCAN+U (U = 3 eV on Cu)", "starting_structure": "a calculated one from the Alexandria database"}, "ground_state": {"method": "r²SCAN+U", "program": "dft", "energy_above_hull_meV_per_atom": 38, "magnetic_order": "ferromagnetic", "kind_of_order_is_decided_in_this_method": false}, "notes_on_the_results": {"notes": ["The anisotropy is not settled, since second variation couldn't be solved, and self-consistent runs alone aren't made for an order of so low a symmetry. The finest k-mesh has 72 points, with a smearing of 0.05 eV.", "The remaining notes are on the crystal's structure and ground state.", "The magnetic order is undecided, since the lowest states are too close to rank with confidence.", "The gap depends on the order: in r²SCAN+U and on the same k-points, another state, with opposed spins and no net moment, has a gap that is 0.09 eV wider."]}, "run_times": {"this_calculation": ["r²SCAN single point with force-theorem magnetic anisotropy, stopped by an error (12 atoms, 72 k-points, spin-polarised): 36 s on 16 vCPUs (Intel Xeon).", "r²SCAN single point (12 atoms, 72 k-points, spin-polarised): 71 s on 4 vCPUs (Intel Xeon).", "pymatgen, Ewald sums of magnetic dipoles: 1 s on 4 vCPUs (AMD EPYC).", "Together these used 14 vCPU-minutes."]}}